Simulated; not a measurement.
{"formula": "ZrFeAl", "space_group": "Imma", "property": "magnetic ground state among collinear orders", "method": {"name": "r²SCAN", "program": "dft", "known_error": "On metals of V to Ni other than oxides and halides in our tests, it told rightly whether a magnet has a net moment or is an antiferromagnet in 82 of 96, made strong magnets' net moments 14% too large on average, and gave moments to 13 of 22 that have no magnetic order. Its competing phases and elements may have used any of our builds. Put on one zero, their energies agreed within 0.13 meV per atom in nine of ten, but about one magnetic run in fifty ended in another state."}, "notes": ["The moments are spins alone, and a site's is that within a sphere whose radius is about 0.4 of its atom's shortest bond.", "The polarisation is averaged over about 0.1 eV.", "Moments that are too large can reverse the polarisation's sign, as they do in iron.", "r²SCAN puts the magnetic metals Cr, Fe and Co too low in energy beside many of their compounds, so one that has been made can seem unstable, most of all where that element is among its competing phases.", "In our tests r²SCAN made most magnetic metals' net moments too large, a few by over half. A weak moment can be several times too large, and even a large one may not be real."], "caution": "Some of these results are doubtful; see the notes after them.", "values": {"magnetic_order": "ferrimagnetic", "kind_of_order_is_decided_in_this_method": true, "net_moment_μB_per_formula_unit": 1.4, "magnetisation_T": 0.34, "site_moments_μB": {"Zr": -0.54, "Fe": 2.45, "Al": -0.04}, "spin_polarisation_at_fermi_level_percent": 1, "list_of_orders": [{"order": "parallel spins on Fe with Zr opposed", "energy_meV_per_magnetic_atom": 0}, {"order": "spins opposed in none of the Fe–Fe pairs at 2.57 Å, 1/4 at 4.46 Å and half at 5.24 Å", "energy_meV_per_magnetic_atom": 26}, {"order": "spins opposed in none of the Fe–Fe pairs at 2.57 Å, half at 4.46 Å and all at 5.24 Å", "energy_meV_per_magnetic_atom": 57}, {"order": "spins opposed in none of the Fe–Fe pairs at 2.57 Å, all at 4.46 Å and none at 5.24 Å", "energy_meV_per_magnetic_atom": 70}, {"order": "spins opposed in all of the Fe–Fe pairs at 2.57 Å, all at 4.46 Å and none at 5.24 Å", "energy_meV_per_magnetic_atom": 205}]}, "structure": {"cell": {"a": 5.134, "b": 5.242, "c": 7.215}, "sites": [["Zr", "4e", 0, 0.25, 0.6203], ["Fe", "4c", 0.25, 0.25, 0.25], ["Al", "4a", 0, 0, 0]], "relaxed_in": "r²SCAN", "starting_structure": "a calculated one from the Alexandria database"}, "ground_state": {"method": "r²SCAN", "program": "dft", "energy_above_hull_meV_per_atom": 6}, "notes_on_the_results": {"notes": ["By their coarse meshes of k-points, the list's energies can be several meV off.", "This is the lowest state found from 12 collinear starts. The list's distances and energies, per Fe, are from rougher runs with fewer k-points, on the structure relaxed from parallel spins. With the two compared states relaxed and with the full k-points, the best other state of short period whose large spins aren't parallel (spins opposed in none of the pairs at 2.57 Å, half at 4.46 Å and all at 5.24 Å) lies 54 meV per Fe higher. An order that turns over less often, as with two layers up and two down, or unevenly, as with one spin in four, lies closer to parallel spins, at +25 meV per Fe with the full k-points, but isn't counted as the best other state. The list leaves out further states, from +110 up."]}}